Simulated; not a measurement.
{"formula": "CaMoO4", "space_group": "I4_1/a", "property": "point defect", "of": {"defect": "O vacancy"}, "method": {"name": "r²SCAN supercell at one k-point, searched from several starting structures in PBEsol, corrected for its size, and set against HSE06's band edges, with the energies of the states that are stable or nearly so from a larger supercell of 144 atoms", "program": "VASP 6.6.1, with our DFT code for the band edges and the permittivity, and pydefect 0.10.1 for the correction", "known_error": "Seven anion vacancies' levels were 0.6 eV from measured ones on average; formation energies were 0.5 eV off for Schottky and Frenkel pairs, nearly all in halides, and a like calculation of neutral oxygen vacancies was 0.8 eV off; those tests had no larger supercell."}, "notes": ["Charges from +2 to 0 were calculated, in a supercell of 60 atoms whose images lie 10.0 Å apart. There, at one mean-value k-point, away from Γ, VASP relaxed five defect structures with PBEsol, and then, with r²SCAN, the best at each charge that the defect held. A relaxation stops, often at its first step in the second functional, once it is predicted to gain under 4 meV more in the first or 8 meV in the second, and that gain is counted. One that runs out of steps may have up to 50 meV left. The size correction (after Kumagai and Oba) uses a static permittivity of 9.5 to 11.6 by axis.", "In such a compound of Mo, HSE06's gap may be too wide as well as too narrow, and the levels' depths err with it. The edges' error also passes into the formation energies of charged states, and of those with a shallow or localised carrier.", "The remaining notes are on the crystal's structure and ground state.", "In a wide-gap oxide of Ti, V, Nb, Ta, Mo or W, the gap in r²SCAN is typically 0 to 15% below the measured edge of absorption, by our tests."], "caution": "Some of these results are doubtful; see the notes after them.", "values": {"host_band_gap_eV": 4.88, "stable_charges": [2, 1, 0], "further_charges_may_be_stable": true, "transition_levels": [{"charges": "+2/+1", "above_valence_band_eV": 2.37, "below_conduction_band_eV": 2.51}, {"charges": "+1/0", "above_valence_band_eV": 3.68, "below_conduction_band_eV": 1.2}], "formation_energy_with_fermi_level_at_valence_band_top_eV": {"+2": -3.98, "+1": -1.6, "0": 2.08}, "formation_energy_with_fermi_level_in_mid_gap_eV": 0.84, "growth_for_these_energies": {"favours_the_defect": "most", "chemical_potentials_from_elements_at_0_K_eV": {"O": -3.29}, "in_equilibrium_with": ["solid CaMo₅O₈", "solid Ca₈Mo₇O₂₀ from the Materials Project"]}, "opposite_growth": {"chemical_potentials_from_elements_at_0_K_eV": {"O": -1.1}, "in_equilibrium_with": ["O₂ gas at 1000 K and 1 bar"], "adds_to_formation_energy_eV": 2.18}, "unpaired_electrons": {"+2": 0, "+1": 1, "0": 0}, "capture_of_a_carrier": {"charge_before": 2, "captures": "electron", "zero_phonon_line_eV": 2.51, "relaxation_energy_eV": 1.24, "mean_phonon_energy_meV": 55, "huang_rhys_factor": 22.5, "classical_barrier_to_nonradiative_capture_eV": 0.32, "emission_peak_if_radiative_eV": 1.27, "emission_width_at_300_K_eV": 0.7}}, "structure": {"origin_choice": 2, "cell": {"a": 5.226, "c": 11.382}, "sites": [["Ca", "4a", 0, 0.25, 0.125], ["Mo", "4b", 0, 0.25, 0.625], ["O", "16f", 0.1505, 0.0075, 0.7098]], "relaxed_in": "r²SCAN", "starting_structure": "a measured one from the Crystallography Open Database"}, "ground_state": {"method": "r²SCAN", "program": "our DFT code", "energy_above_hull_meV_per_atom": 0, "magnetic_order": "none"}, "notes_on_the_results": {"notes": ["Aligned by the mean electrostatic potential, HSE06's valence-band top lies 0.70 eV below r²SCAN's, and its conduction-band bottom 0.38 eV above r²SCAN's, whose gap is 3.80 eV with the supercell's settings. Unless it is said below, a deep level stays put while those edges move, so its depth changes by that edge's shift.", "With r²SCAN, VASP also relaxed the states that are stable or nearly so in a larger supercell, of 144 atoms whose images lie 12.5 Å apart, and corrected them likewise. That changed their energies by −0.06 eV at +2, −0.01 eV at +1 and +0.02 eV at 0. The results include those changes, while the structures, the relaxation that follows a capture and any other state's energy are the first cell's. Counting from the valence-band top, the first cell alone gave (+2/+1) at 2.32 eV; (+1/0) at 3.66 eV.", "At a charge of +2, its nearest Mo (at first 1.78 Å away) moves about 0.15 Å outwards. At a charge of +1, with one unpaired electron and 82% of the atoms' spin on one Mo, its nearest Mo (at first 1.78 Å away) moves about 0.1 Å outwards. At a charge of 0, its nearest Mo (at first 1.78 Å away) moves about 0.05 Å outwards.", "At a charge of +2 the defect can capture an electron from the conduction-band bottom, which frees 2.51 eV. The atoms then move, by 4.0 amu^½ Å in mass-weighted distance, and give 1.24 eV to phonons, so the emission peaks at 1.27 eV. Of that relaxation, 0.36 eV is the correction for the cell's size, mostly for the ions' polarisation beyond it. The motion and its forces are only those within the cell. By the forces that set off that motion, the phonons' mean energy is 55 meV, and so the Huang–Rhys factor is 22. That makes the band 0.62 eV wide at half its height in the cold, and 0.70 eV at 300 K. The two states' parabolas cross 0.32 eV up, which is the classical barrier to capture without light. Any error in HSE06's gap passes into these energies. Stiff modes rule the phonons' mean energy, so the Huang–Rhys factor is a lower bound. The electron is taken from its band's edge, though by this method it first traps itself in this crystal, by 0.70 eV, which would lower the zero-phonon line by as much. In our tests in GaN, this method's emission peaks were 0.15 to 0.9 eV too low.", "No run was made at a negative charge, since the search stops where PBEsol shows no level of the defect's own for more electrons, so such a state isn't ruled out.", "O₂ is taken as no richer than at 1000 K and 1 bar, and all else is at 0 K. With the Fermi level less than 1.99 eV above the valence-band top its energy is below zero, so it would form until it had pushed the Fermi level back.", "The remaining notes are on the crystal's structure and ground state.", "Learned potentials relaxed some other structures of this formula and put them higher, and DFT didn't calculate them, so one may still be lower."]}, "run_times": {"this_property": ["Our DFT code, r²SCAN single point (12 atoms, 75 k-points): 8 s on 4 vCPUs (AMD EPYC).", "Our DFT code, HSE06 single point with band energies (12 atoms, 32 k-points, bands at 2 k-points): 21 s on 16 vCPUs (AMD EPYC).", "Our DFT code, r²SCAN single point with band energies (12 atoms, 128 k-points, bands at 4 k-points): 6 s on 4 vCPUs (AMD EPYC).", "Our DFT code, r²SCAN DFPT Γ-point phonons, permittivity and Born charges with their ground state (12 atoms, 75 k-points, further k-points of its own for the field's response): 16 s on 16 vCPUs (AMD EPYC).", "pydefect, finite-size charge corrections, 10 runs: 2 to 3 s each on 4 vCPUs, summing to 24 s.", "Its runs, timed or not, include those on the perfect crystal, and any on an element, but not those behind its hull of competing phases."]}}